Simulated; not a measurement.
{"formula": "Cr7Al45", "space_group": "C2/m", "property": "altermagnetism and spin splitting", "method": {"name": "r²SCAN", "program": "dft", "known_error": "Its classing of a given order agreed with a second analysis for all 137 antiferromagnets in our tests, so it is as sure as the calculated order and structure."}, "notes": ["The remaining notes are on the crystal's structure and ground state.", "r²SCAN puts the magnetic metals Cr, Fe and Co too low in energy beside many of their compounds, so one that has been made can seem unstable, most of all where that element is among its competing phases.", "r²SCAN can give a metal moments that are too large, or that the real one lacks, and can choose the wrong order."], "structure": {"cell": {"a": 20.454, "b": 7.501, "c": 10.857, "beta": 107.5}, "sites": [["Cr", "2a", 0, 0, 0], ["Cr", "4i", 0.2506, 0, 0.2395], ["Cr", "8j", 0.085, 0.3275, 0.4176], ["Al", "2d", 0, 0.5, 0.5], ["Al", "4i", 0.0806, 0, 0.4406], ["Al", "4i", 0.0893, 0, 0.8453], ["Al", "4i", 0.1287, 0, 0.1131], ["Al", "4i", 0.2243, 0, 0.992], ["Al", "4i", 0.292, 0, 0.5136], ["Al", "4i", 0.3741, 0, 0.3668], ["Al", "4i", 0.3851, 0, 0.7718], ["Al", "4i", 0.4775, 0, 0.243], ["Al", "8j", 0.0362, 0.1882, 0.2055], ["Al", "8j", 0.0455, 0.1963, 0.6222], ["Al", "8j", 0.0689, 0.3162, 0.9906], ["Al", "8j", 0.1646, 0.3068, 0.8534], ["Al", "8j", 0.1812, 0.187, 0.3543], ["Al", "8j", 0.1899, 0.1869, 0.6177], ["Al", "8j", 0.2066, 0.3118, 0.1339]], "relaxed_in": "r²SCAN", "starting_structure": "a calculated one from the Materials Project"}, "values": {"is_altermagnet": false, "largest_spin_moment_within_a_sphere_μB": 1.18}, "ground_state": {"method": "r²SCAN", "program": "dft", "energy_above_hull_meV_per_atom": 20, "magnetic_order": "antiferromagnetic"}, "notes_on_the_results": {"notes": ["In the calculated order, spins are opposed in all of the Cr1–Cr2 pairs at 5.00 Å and in all of the Cr2–Cr2 pairs at 6.41 Å. An element's sites are numbered as they come in the structure. The real crystal's pattern can be another.", "It isn't an altermagnet, since a translation takes one spin's atoms to the other's, which makes the two spins' bands the same at every k-point. None of the orders that were searched is one."]}}